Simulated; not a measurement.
{"formula": "Rb3Mn2H9", "space_group": "R-3c", "property": "orbital make-up of the electronic states", "method": {"name": "r²SCAN, with Löwdin's projections of the states", "program": "our DFT code", "known_error": "In our tests on 61 crystals, our DFT code and VASP agreed within 0.05 eV on a centre and 1 point on a share nine times in ten, but another choice of orbitals often changes a share by 10 to 60% of itself, and typically moves a centre by 0.1 eV, or by 0.3 for an early metal's d and 0.7 for a metal's p."}, "notes": ["Our DFT code projects the states on free atoms' orbitals, made orthogonal by Löwdin's method, and our own script averages over energy, so counts and shares are approximate.", "A shell's centre is the mean energy of the middle 80% of its filled states, over all its element's atoms, and its marks are the means around their 10% and 90% points. Its count includes its share of the bonds, so a formally empty shell has one too.", "Energies are from the valence-band top, and states are counted down to −12 eV, or −17 for Rb 4p. A shell may have gaps between its marks, so its centre is a mean and needn't be a level. Weight in a distant band can pull a mark far out, and the centre too.", "The shares of the highest filled and the lowest empty state are means over any states that are degenerate with them. Those within 0.3 eV can differ, since a flatter band nearby can outweigh that state.", "The rest of the states lies in shells that aren't named, such as most elements' outer s, or in no orbital, as between the atoms. Most metals' empty p shells aren't projected on, so their neighbours' counts and shares take in part of that weight.", "These states are calculated without spin–orbit coupling, which would split Rb 4p.", "The remaining notes are on the crystal's structure and ground state.", "r²SCAN can choose the wrong magnetic order, or give one to a crystal that really has none."], "caution": "The crystal's structure or ground state is in some doubt; see the notes after the results.", "structure": {"cell": {"a": 10.37, "c": 14.552}, "sites": [["Rb", "18e", 0.346, 0, 0.25], ["Mn", "12c", 0, 0, 0.1579], ["H", "18e", 0.8865, 0, 0.25], ["H", "36f", 0.0046, 0.1519, 0.3922]], "relaxed_in": "r²SCAN", "starting_structure": "a calculated one from the Alexandria database"}, "values": {"filled_shells": {"Rb 4p": {"electrons_per_atom": 6.0, "centre_eV": -11.1, "lower_mark_eV": -11.3, "upper_mark_eV": -11.0}, "Mn 3d": {"electrons_per_atom": 5.4, "centre_eV": -2.93, "lower_mark_eV": -4.4, "upper_mark_eV": -1.3}, "H 1s": {"electrons_per_atom": 1.4, "centre_eV": -3.01, "lower_mark_eV": -5.7, "upper_mark_eV": -1.2}}, "shares_within_0.3_eV_of_the_valence_band_top_percent": {"H 1s": 51, "Mn 3d": 39, "the rest": 10}, "shares_within_0.3_eV_of_the_conduction_band_bottom_percent": {"Mn 3d": 78, "H 1s": 8, "the rest": 14}, "shares_of_the_highest_filled_state_percent": {"H 1s": 54, "Mn 3d": 38, "the rest": 8}, "shares_of_the_lowest_empty_state_percent": {"Mn 3d": 68, "H 1s": 13, "the rest": 18}}, "ground_state": {"method": "r²SCAN", "program": "our DFT code", "energy_above_hull_meV_per_atom": 7, "magnetic_order": "antiferromagnetic"}, "notes_on_the_results": {"notes": ["The highest energy at which Rb 4p holds most of the states is −10.90 eV, and the next band begins 3.80 eV above that.", "The remaining notes are on the crystal's structure and ground state.", "Without a U, the gap in r²SCAN of a compound with moments on an open d shell can be several times too narrow."]}, "run_times": {"this_property": ["Our DFT code, r²SCAN single point with density of states (56 atoms, 36 k-points, 240-point k-mesh for the density of states, spin-polarised): 6.4 min on 16 vCPUs (Intel Xeon)."]}}